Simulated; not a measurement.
{"material": "amorphous Hf₁O₁.₇₁N₀.₁₉ on GaN", "family": "amorphous insulators on GaN and silicon carbide", "design": {"channel": "GaN", "host": "Hf", "guest": null, "share": 0.2, "nitrogen": 0.1}, "what": "one cell of amorphous Hf₁O₁.₇₁N₀.₁₉", "formula": "Hf34N6O59", "method": "Quenched from the melt with the learned potential PET-MAD, which also gave the vibrations, and relaxed with its cell in r²SCAN (our DFT code). The gap with vibrations is from one snapshot, so its difference from the gap at rest is noisy. A gap is at Γ. It passes over one filled level for every 20 anions, and up to as many empty ones that are spread over fewer than ten atoms. The optical permittivity is from r²SCAN in VASP.", "check_against_measurements": {"summary": "Barriers for holes were compared with 18 photoemission values from three groups, mostly of simple oxides on GaN. A change of insulator within one group's values was 0.63 eV off, against 1.03 eV for predicting no change, but among the metal oxides alone it was hardly better than predicting no change. Barriers for electrons failed the same check (1.6 eV off, no better than no change), and oxynitrides, the interface's own dipole and the other properties are unchecked.", "properties": {"barrier for holes": {"bar": "missed, with an error in a change of 0.63 eV, where 0.5 was allowed and predicting no change gives 1.03", "least_change_taken_as_resolved": "0.65 eV"}}, "failed": {"barrier for electrons": "an error in a change of 1.63 eV, against a bar of 0.50 and 1.60 for predicting no change"}}, "known_limit": "Against 12 measured cases on GaN and SiC, ten of this method's conduction edges were within about 0.8 eV, as often high as low. MgO's was about 3 eV too low, and that of an oxide of Al and Ti 1.5 eV too high. So a change in the barrier for electrons between insulators was no better than predicting none.", "caveats": ["By our own rule, a cell is partly crystallised if its cations' strongest Bragg peak is over half a perfect crystal's. Glassy ones have 0.15 to 0.4 of it, and some lie between.", "The hybrid's gaps of these glasses can miss those of real films by about 2 eV either way. Silica's is 9.9 eV against a measured 8.9 (Afanas'ev and Stesmans, 2000), and MgO's barriers on GaN are 2.3 eV for holes and 0.1 for electrons, against a measured 1.2 and 2.8 (Supardan and colleagues, 2019)."], "quench_ps": 13.8, "partly_crystallised": false, "density_g_cm3": 9.114, "optical_permittivity_zz": 4.424, "gap_ev": {"r2scan": 4.042, "hse06": 4.991, "dielectric_dependent_pbe0": 5.536, "dielectric_dependent_pbe0_with_vibrations": 5.293}, "cations": {"Hf": {"anions_around": 6.353, "median_bond_angstrom": 2.11}}, "largest_force_left_ev_angstrom": 0.031, "structure_from_learned_potential": {"lattice_angstrom": [[10.946, 0.0, 0.0], [0.0, 10.946, 0.0], [0.0, 0.0, 10.946]], "sites_fractional": [["Hf", 0.0333, 0.4661, 0.4021], ["Hf", 0.6582, 0.8723, 0.4788], ["Hf", 0.8836, 0.4417, 0.9497], ["Hf", 0.3241, 0.8998, 0.4072], ["Hf", 0.2805, 0.5551, 0.2523], ["O", 0.3135, 0.7089, 0.7773], ["O", 0.9079, 0.2572, 0.9962], ["Hf", 0.62, 0.0777, 0.2801], ["O", 0.6401, 0.4745, 0.5688], ["O", 0.4517, 0.1462, 0.2537], ["O", 0.2252, 0.4826, 0.4089], ["O", 0.7216, 0.7024, 0.1918], ["O", 0.6863, 0.3426, 0.8666], ["Hf", 0.3268, 0.2202, 0.1388], ["O", 0.0612, 0.6809, 0.8673], ["O", 0.3405, 0.7334, 0.3055], ["O", 0.2374, 0.2288, 0.9613], ["O", 0.0093, 0.1501, 0.253], ["Hf", 0.0856, 0.6954, 0.0507], ["O", 0.6251, 0.7973, 0.6591], ["O", 0.5473, 0.7438, 0.8652], ["O", 0.7569, 0.5653, 0.8782], ["Hf", 0.9224, 0.9248, 0.6016], ["O", 0.0838, 0.306, 0.4927], ["Hf", 0.8556, 0.24, 0.1772], ["N", 0.6182, 0.701, 0.4214], ["Hf", 0.6833, 0.3351, 0.4528], ["Hf", 0.3974, 0.2303, 0.4152], ["O", 0.1491, 0.9569, 0.329], ["O", 0.079, 0.839, 0.6285], ["O", 0.2267, 0.0687, 0.7766], ["O", 0.4883, 0.0, 0.6566], ["O", 0.7566, 0.2062, 0.3346], ["O", 0.6746, 0.0696, 0.865], ["N", 0.0561, 0.0391, 0.9619], ["Hf", 0.5663, 0.231, 0.9478], ["Hf", 0.7341, 0.7372, 0.8094], ["O", 0.4773, 0.8051, 0.0861], ["O", 0.7999, 0.62, 0.6693], ["O", 0.234, 0.0594, 0.1292], ["Hf", 0.9451, 0.2589, 0.6207], ["O", 0.3996, 0.9092, 0.8683], ["O", 0.4917, 0.2086, 0.7695], ["O", 0.0994, 0.5533, 0.5991], ["Hf", 0.2609, 0.016, 0.9483], ["Hf", 0.2613, 0.4209, 0.9602], ["Hf", 0.5686, 0.9274, 0.9715], ["O", 0.6304, 0.9734, 0.1344], ["Hf", 0.0569, 0.0026, 0.1517], ["O", 0.9225, 0.1317, 0.7699], ["O", 0.8646, 0.0448, 0.1064], ["Hf", 0.1261, 0.1247, 0.4066], ["O", 0.3519, 0.3022, 0.5815], ["O", 0.7618, 0.4256, 0.1043], ["O", 0.8345, 0.7979, 0.5081], ["O", 0.3388, 0.8087, 0.5595], ["O", 0.8684, 0.8768, 0.7709], ["Hf", 0.4496, 0.8225, 0.7018], ["Hf", 0.8414, 0.5598, 0.214], ["O", 0.1133, 0.2784, 0.7147], ["N", 0.7506, 0.8555, 0.9668], ["N", 0.4571, 0.3509, 0.0397], ["O", 0.9803, 0.8296, 0.137], ["O", 0.747, 0.2638, 0.628], ["O", 0.9508, 0.3944, 0.253], ["Hf", 0.3514, 0.1284, 0.6686], ["Hf", 0.7637, 0.613, 0.4889], ["Hf", 0.8658, 0.0094, 0.9062], ["O", 0.4431, 0.0889, 0.0016], ["O", 0.7447, 0.0067, 0.591], ["O", 0.9086, 0.3896, 0.7661], ["O", 0.9861, 0.0912, 0.5308], ["O", 0.6601, 0.2183, 0.1241], ["N", 0.5073, 0.9229, 0.3627], ["O", 0.1142, 0.6121, 0.2172], ["O", 0.2562, 0.3978, 0.1518], ["O", 0.9168, 0.6095, 0.3765], ["O", 0.567, 0.1791, 0.4953], ["Hf", 0.525, 0.7389, 0.267], ["Hf", 0.21, 0.4071, 0.6266], ["Hf", 0.1402, 0.6954, 0.7097], ["Hf", 0.7385, 0.4461, 0.7237], ["O", 0.752, 0.9451, 0.3266], ["O", 0.2452, 0.2361, 0.3115], ["O", 0.2649, 0.6001, 0.0267], ["O", 0.4754, 0.5639, 0.2017], ["N", 0.2964, 0.0784, 0.4925], ["O", 0.0778, 0.4065, 0.9455], ["Hf", 0.3683, 0.7348, 0.9573], ["Hf", 0.7907, 0.8695, 0.1533], ["O", 0.8742, 0.4054, 0.5072], ["Hf", 0.0597, 0.2168, 0.886], ["O", 0.2805, 0.4608, 0.7822], ["Hf", 0.6383, 0.1218, 0.6789], ["Hf", 0.5782, 0.4122, 0.1753], ["O", 0.7148, 0.478, 0.328], ["O", 0.5212, 0.3547, 0.3409], ["O", 0.2187, 0.8359, 0.0098], ["O", 0.9319, 0.5884, 0.0543]]}, "structure_after_r2scan": {"lattice_angstrom": [[10.648, -0.364, -0.236], [-0.364, 10.818, -0.401], [-0.236, -0.401, 11.258]], "sites_fractional": [["Hf", 0.0456, 0.4653, 0.4256], ["Hf", 0.6609, 0.8808, 0.4647], ["Hf", 0.8825, 0.3975, 0.9511], ["Hf", 0.3179, 0.9226, 0.4005], ["Hf", 0.2613, 0.575, 0.2473], ["O", 0.3166, 0.6582, 0.7085], ["O", 0.9055, 0.2192, 0.9921], ["Hf", 0.6181, 0.0642, 0.2598], ["O", 0.6614, 0.4891, 0.5628], ["O", 0.4617, 0.1534, 0.2744], ["O", 0.2258, 0.5185, 0.4022], ["O", 0.7372, 0.663, 0.1739], ["O", 0.7088, 0.342, 0.8723], ["Hf", 0.3374, 0.2234, 0.1625], ["O", 0.1072, 0.6654, 0.8583], ["O", 0.3219, 0.7616, 0.2785], ["O", 0.2577, 0.2204, 0.9785], ["O", 0.0198, 0.1492, 0.2477], ["Hf", 0.0779, 0.6872, 0.0456], ["O", 0.6069, 0.7896, 0.6277], ["O", 0.53, 0.7629, 0.8289], ["O", 0.6997, 0.5828, 0.8404], ["Hf", 0.9236, 0.9532, 0.6221], ["O", 0.0995, 0.3087, 0.4999], ["Hf", 0.8605, 0.2254, 0.1782], ["N", 0.6222, 0.7078, 0.3828], ["Hf", 0.7014, 0.3316, 0.4579], ["Hf", 0.4037, 0.2589, 0.4383], ["O", 0.1452, 0.9647, 0.3232], ["O", 0.0663, 0.8434, 0.6405], ["O", 0.216, 0.0804, 0.7868], ["O", 0.4645, 0.0134, 0.6681], ["O", 0.7525, 0.205, 0.3262], ["O", 0.6812, 0.0768, 0.8544], ["N", 0.0568, 0.0301, 0.9637], ["Hf", 0.5787, 0.2257, 0.9613], ["Hf", 0.7126, 0.7509, 0.7884], ["O", 0.4458, 0.7566, 0.0387], ["O", 0.8442, 0.6356, 0.6709], ["O", 0.2491, 0.0539, 0.1304], ["Hf", 0.9704, 0.2755, 0.6307], ["O", 0.3447, 0.8736, 0.8416], ["O", 0.4906, 0.2251, 0.7862], ["O", 0.098, 0.5375, 0.6096], ["Hf", 0.2555, 0.0007, 0.948], ["Hf", 0.2711, 0.4111, 0.9924], ["Hf", 0.5428, 0.8975, 0.967], ["O", 0.5974, 0.9068, 0.1448], ["Hf", 0.0642, 0.9929, 0.1494], ["O", 0.9423, 0.1308, 0.7567], ["O", 0.8675, 0.0229, 0.1121], ["Hf", 0.1217, 0.138, 0.4082], ["O", 0.3646, 0.3449, 0.6014], ["O", 0.7773, 0.3948, 0.116], ["O", 0.8356, 0.8138, 0.5136], ["O", 0.32, 0.8193, 0.5293], ["O", 0.866, 0.8843, 0.7779], ["Hf", 0.4263, 0.8204, 0.675], ["Hf", 0.8825, 0.5478, 0.2144], ["O", 0.1524, 0.3054, 0.7297], ["N", 0.7348, 0.8546, 0.9615], ["N", 0.4824, 0.3392, 0.0756], ["O", 0.9736, 0.8159, 0.1344], ["O", 0.7571, 0.2713, 0.6371], ["O", 0.9648, 0.3858, 0.2659], ["Hf", 0.3362, 0.1558, 0.6819], ["Hf", 0.7601, 0.6288, 0.473], ["Hf", 0.852, 0.016, 0.9218], ["O", 0.4536, 0.0639, 0.9852], ["O", 0.7363, 0.0142, 0.5987], ["O", 0.9231, 0.4151, 0.7738], ["O", 0.9868, 0.1021, 0.5313], ["O", 0.674, 0.1552, 0.1057], ["N", 0.5077, 0.9343, 0.3619], ["O", 0.079, 0.6094, 0.2085], ["O", 0.2598, 0.3988, 0.1669], ["O", 0.9331, 0.6103, 0.3952], ["O", 0.5646, 0.2025, 0.5154], ["Hf", 0.5057, 0.7639, 0.2415], ["Hf", 0.2585, 0.4679, 0.6797], ["Hf", 0.0318, 0.6827, 0.6977], ["Hf", 0.7489, 0.4581, 0.7215], ["O", 0.756, 0.941, 0.3137], ["O", 0.2538, 0.2472, 0.3224], ["O", 0.2434, 0.5966, 0.0451], ["O", 0.4554, 0.5761, 0.2096], ["N", 0.2935, 0.1024, 0.5014], ["O", 0.0845, 0.3786, 0.9555], ["Hf", 0.318, 0.6954, 0.9019], ["Hf", 0.785, 0.8435, 0.1455], ["O", 0.8866, 0.393, 0.5152], ["Hf", 0.0832, 0.1954, 0.8808], ["O", 0.3324, 0.4964, 0.8499], ["Hf", 0.6327, 0.1315, 0.6868], ["Hf", 0.5858, 0.4566, 0.2072], ["O", 0.7396, 0.478, 0.3341], ["O", 0.5263, 0.3761, 0.3523], ["O", 0.2002, 0.8333, 0.0163], ["O", 0.9206, 0.5693, 0.0279]]}, "run_times": ["r²SCAN and HSE06 on the channel's crystal in our DFT code (4 atoms): 11 s on 16 vCPUs (Intel Xeon).", "melt, quench and vibrations of the glass with PET-MAD, 6 runs (99 atoms): 1,754 to 2,446 s each on 4 vCPUs (AMD EPYC).", "r²SCAN relaxation of the glass in our DFT code, 6 runs (99 atoms): 129 to 827 s each on 16 vCPUs (AMD EPYC, Intel Xeon).", "levels of the glass in our DFT code, once with HSE06 and twice with dielectric-dependent PBE0, 6 runs (99 atoms): 423 to 873 s each on 16 vCPUs (AMD EPYC, Intel Xeon).", "melt and quench of the insulator on the channel with PET-MAD, 10 runs (284 atoms): 1,059 to 1,994 s each on 16 vCPUs (AMD EPYC).", "r²SCAN relaxation of the stack in our DFT code, 10 runs (374 atoms): 414 to 840 s each on 16 vCPUs (AMD EPYC, Intel Xeon)."]}